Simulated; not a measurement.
{"series": "Ions by the loss of O from IrOIₙ, in the gas", "what_changes": "the number of I ligands, n", "about": "These values are gathered from the members' own records, and the series may have further members that aren't given here. A pair of members is compared in the methods that have both. The methods disagree on it if two put it in opposite orders, each by more than any stated margin, and it's otherwise too close to tell if one is within that margin. Signs are counted likewise. A percentage is null where the mean size is within the margin. Agreement between methods doesn't show that they're right.", "quantities": [{"quantity": "the threshold at 0 K of dissociative attachment, with the electron on what is lost, in eV", "methods_and_checks": ["A threshold is the least energy that an electron has to bring for the parts at rest, with no barrier or resonance calculated, and a negative one means that the step gives out energy. Single points in PySCF, in a triple-zeta basis with diffuse functions (quadruple zeta for CCSD(T)), on ωB97X-D3(BJ) structures, with a shared spin–orbit shift and, unless the value is vertical, zero-point energy. A member may never have been made. Each ion has the lowest form that any start reached. Other isomers weren't searched for, and may lie lower. Thresholds of attachment aren't checked against measurements."], "members": [{"member": "e⁻ + IrO → Ir + O⁻", "note": "The methods disagree on the spin of IrO: the doublet is lower in r²SCAN-D4, by up to 0.04 eV. The relaxed IrO is taken as the quartet in every method. The spin–orbit shift, which is only rough for a transition metal's ions, is 0.13 eV for this value.", "ωB97M-V": 3.07, "PBE0-D3(BJ)": 3.2, "r²SCAN-D4": 3.45, "B2GP-PLYP-D3(BJ)": 3.42, "CCSD(T)": 3.24}, {"member": "e⁻ + IrOI → IrI + O⁻", "note": "The methods disagree on the spin of IrOI: the triplet is lower in PBE0-D3(BJ), by up to 0.02 eV. The relaxed IrOI is taken as the singlet in every method. ωB97M-V is 0.53 eV from CCSD(T) for this value, so the main value is unsure. Its own record has more doubts.", "ωB97M-V": 3.13, "PBE0-D3(BJ)": 3.41, "r²SCAN-D4": 3.79, "B2GP-PLYP-D3(BJ)": 3.7, "CCSD(T)": 3.66}, {"member": "e⁻ + IrOI2 → IrI2 + O⁻", "note": "ωB97M-V is 0.40 eV from CCSD(T) for this value, so the main value is unsure.", "ωB97M-V": 2.66, "PBE0-D3(BJ)": 2.97, "r²SCAN-D4": 3.27, "B2GP-PLYP-D3(BJ)": 3.42, "CCSD(T)": 3.06}], "agreement": {"margin": 0.05, "all methods": {"on_each_member's_sign": {"agree": 3, "disagree": 0}, "on_each_pair's_order": {"agree": 2, "disagree": 0, "too_close_to_tell": 1}}, "PBE0-D3(BJ) against ωB97M-V": {"on_each_member's_sign": {"agree": 3, "disagree": 0}, "on_each_pair's_order": {"agree": 3, "disagree": 0}, "mean_difference": 0.24, "mean_absolute_difference_as_percent_of_the_mean_size": 8.1, "mean_absolute_difference_in_changes_between_members_as_percent_of_their_mean_size": 38.3}, "r²SCAN-D4 against ωB97M-V": {"on_each_member's_sign": {"agree": 3, "disagree": 0}, "on_each_pair's_order": {"agree": 3, "disagree": 0}, "mean_difference": 0.55, "mean_absolute_difference_as_percent_of_the_mean_size": 18.6, "mean_absolute_difference_in_changes_between_members_as_percent_of_their_mean_size": 59.6}, "B2GP-PLYP-D3(BJ) against ωB97M-V": {"on_each_member's_sign": {"agree": 3, "disagree": 0}, "on_each_pair's_order": {"agree": 2, "disagree": 0, "too_close_to_tell": 1}, "mean_difference": 0.56, "mean_absolute_difference_as_percent_of_the_mean_size": 19.0, "mean_absolute_difference_in_changes_between_members_as_percent_of_their_mean_size": 87.2}, "CCSD(T) against ωB97M-V": {"on_each_member's_sign": {"agree": 3, "disagree": 0}, "on_each_pair's_order": {"agree": 3, "disagree": 0}, "mean_difference": 0.367, "mean_absolute_difference_as_percent_of_the_mean_size": 12.4, "mean_absolute_difference_in_changes_between_members_as_percent_of_their_mean_size": 76.6}}}, {"quantity": "the threshold at 0 K of dissociative ionisation, in eV", "methods_and_checks": ["A threshold is the least energy that an electron has to bring for the parts at rest, with no barrier or resonance calculated, and a negative one means that the step gives out energy. Single points in PySCF, in a triple-zeta basis with diffuse functions (quadruple zeta for CCSD(T)), on ωB97X-D3(BJ) structures, with a shared spin–orbit shift and, unless the value is vertical, zero-point energy. A member may never have been made. Each ion has the lowest form that any start reached. Other isomers weren't searched for, and may lie lower. The check that follows covers only the members that are marked as within it. On 16 measured thresholds of dissociative ionisation (of halomethanes, three hydrides and three carbonyls), ωB97M-V is off by a mean of 0.25 eV (2.1%), which passes the limit of 3% that was set beforehand, as do its trends."], "members": [{"member": "e⁻ + IrO → Ir⁺ + O + 2 e⁻", "note": "The methods disagree on the spin of IrO: the doublet is lower in r²SCAN-D4, by up to 0.04 eV. The relaxed IrO is taken as the quartet in every method. The methods disagree on the spin of Ir⁺: the triplet is lower in ωB97M-V, by up to 0.13 eV. The relaxed Ir⁺ is taken as the quintet in every method. Its own record has more doubts.", "ωB97M-V": 13.4, "PBE0-D3(BJ)": 13.43, "r²SCAN-D4": 13.78, "B2GP-PLYP-D3(BJ)": 13.61, "CCSD(T)": 13.3}, {"member": "e⁻ + IrOI → IrI⁺ + O + 2 e⁻", "note": "The methods disagree on the spin of IrOI: the triplet is lower in PBE0-D3(BJ), by up to 0.02 eV. The relaxed IrOI is taken as the singlet in every method. CCSD(T) is unsure, since its triples move it by 0.74 eV for this value. Its own record has more doubts.", "ωB97M-V": 13.25, "PBE0-D3(BJ)": 13.28, "r²SCAN-D4": 13.74, "B2GP-PLYP-D3(BJ)": 13.59, "CCSD(T)": 13.53}, {"member": "e⁻ + IrOI2 → IrI2⁺ + O + 2 e⁻", "note": "The methods disagree on the spin of IrI2⁺: the quintet is lower in PBE0-D3(BJ) and r²SCAN-D4, by up to 0.10 eV. The relaxed IrI2⁺ is taken as the triplet in every method.", "ωB97M-V": 13.27, "PBE0-D3(BJ)": 13.3, "r²SCAN-D4": 13.68, "B2GP-PLYP-D3(BJ)": 13.57, "CCSD(T)": 13.39}], "agreement": {"margin": 0.05, "all methods": {"on_each_member's_sign": {"agree": 3, "disagree": 0}, "on_each_pair's_order": {"agree": 0, "disagree": 2, "too_close_to_tell": 1}}, "PBE0-D3(BJ) against ωB97M-V": {"on_each_member's_sign": {"agree": 3, "disagree": 0}, "on_each_pair's_order": {"agree": 2, "disagree": 0, "too_close_to_tell": 1}, "mean_difference": 0.03, "mean_absolute_difference_as_percent_of_the_mean_size": 0.2, "mean_absolute_difference_in_changes_between_members_as_percent_of_their_mean_size": 0.0}, "r²SCAN-D4 against ωB97M-V": {"on_each_member's_sign": {"agree": 3, "disagree": 0}, "on_each_pair's_order": {"agree": 1, "disagree": 0, "too_close_to_tell": 2}, "mean_difference": 0.427, "mean_absolute_difference_as_percent_of_the_mean_size": 3.2, "mean_absolute_difference_in_changes_between_members_as_percent_of_their_mean_size": 73.3}, "B2GP-PLYP-D3(BJ) against ωB97M-V": {"on_each_member's_sign": {"agree": 3, "disagree": 0}, "on_each_pair's_order": {"agree": 0, "disagree": 0, "too_close_to_tell": 3}, "mean_difference": 0.283, "mean_absolute_difference_as_percent_of_the_mean_size": 2.1, "mean_absolute_difference_in_changes_between_members_as_percent_of_their_mean_size": 86.7}, "CCSD(T) against ωB97M-V": {"on_each_member's_sign": {"agree": 3, "disagree": 0}, "on_each_pair's_order": {"agree": 0, "disagree": 2, "too_close_to_tell": 1}, "mean_difference": 0.1, "mean_absolute_difference_as_percent_of_the_mean_size": 1.3, "mean_absolute_difference_in_changes_between_members_as_percent_of_their_mean_size": 253.3}}}, {"quantity": "the threshold at 0 K of dissociative attachment, with the electron on what remains, in eV", "methods_and_checks": ["A threshold is the least energy that an electron has to bring for the parts at rest, with no barrier or resonance calculated, and a negative one means that the step gives out energy. Single points in PySCF, in a triple-zeta basis with diffuse functions (quadruple zeta for CCSD(T)), on ωB97X-D3(BJ) structures, with a shared spin–orbit shift and, unless the value is vertical, zero-point energy. A member may never have been made. Each ion has the lowest form that any start reached. Other isomers weren't searched for, and may lie lower. Thresholds of attachment aren't checked against measurements."], "members": [{"member": "e⁻ + IrO → Ir⁻ + O", "note": "The methods disagree on the spin of IrO: the doublet is lower in r²SCAN-D4, by up to 0.04 eV. The relaxed IrO is taken as the quartet in every method.", "ωB97M-V": 3.15, "PBE0-D3(BJ)": 3.16, "r²SCAN-D4": 3.35, "B2GP-PLYP-D3(BJ)": 3.3, "CCSD(T)": 2.97}, {"member": "e⁻ + IrOI → IrI⁻ + O", "note": "The methods disagree on the spin of IrOI: the triplet is lower in PBE0-D3(BJ), by up to 0.02 eV. The relaxed IrOI is taken as the singlet in every method. CCSD(T) is unsure, since its triples move it by 0.76 eV for this value. Its own record has more doubts.", "ωB97M-V": 2.73, "PBE0-D3(BJ)": 2.84, "r²SCAN-D4": 3.24, "B2GP-PLYP-D3(BJ)": 3.14, "CCSD(T)": 3.03}, {"member": "e⁻ + IrOI2 → IrI2⁻ + O", "note": "ωB97M-V is 0.44 eV from CCSD(T) for this value, so the main value is unsure. CCSD(T) is unsure, since its triples move it by 0.79 eV for this value. Its own record has more doubts.", "ωB97M-V": 0.75, "PBE0-D3(BJ)": 1.18, "r²SCAN-D4": 1.7, "B2GP-PLYP-D3(BJ)": 1.54, "CCSD(T)": 1.19}], "agreement": {"margin": 0.05, "all methods": {"on_each_member's_sign": {"agree": 3, "disagree": 0}, "on_each_pair's_order": {"agree": 2, "disagree": 1}}, "PBE0-D3(BJ) against ωB97M-V": {"on_each_member's_sign": {"agree": 3, "disagree": 0}, "on_each_pair's_order": {"agree": 3, "disagree": 0}, "mean_difference": 0.183, "mean_absolute_difference_as_percent_of_the_mean_size": 8.3, "mean_absolute_difference_in_changes_between_members_as_percent_of_their_mean_size": 17.5}, "r²SCAN-D4 against ωB97M-V": {"on_each_member's_sign": {"agree": 3, "disagree": 0}, "on_each_pair's_order": {"agree": 3, "disagree": 0}, "mean_difference": 0.553, "mean_absolute_difference_as_percent_of_the_mean_size": 25.0, "mean_absolute_difference_in_changes_between_members_as_percent_of_their_mean_size": 31.2}, "B2GP-PLYP-D3(BJ) against ωB97M-V": {"on_each_member's_sign": {"agree": 3, "disagree": 0}, "on_each_pair's_order": {"agree": 3, "disagree": 0}, "mean_difference": 0.45, "mean_absolute_difference_as_percent_of_the_mean_size": 20.4, "mean_absolute_difference_in_changes_between_members_as_percent_of_their_mean_size": 26.7}, "CCSD(T) against ωB97M-V": {"on_each_member's_sign": {"agree": 3, "disagree": 0}, "on_each_pair's_order": {"agree": 2, "disagree": 1}, "mean_difference": 0.187, "mean_absolute_difference_as_percent_of_the_mean_size": 13.9, "mean_absolute_difference_in_changes_between_members_as_percent_of_their_mean_size": 25.8}}}]}